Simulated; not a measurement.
{"formula": "V2MnAl", "space_group": "Immm", "property": "magnetic moments under pressure", "method": {"name": "r²SCAN, from cells of slightly less and more volume with the shape and atoms relaxed, at 0 K", "program": "dft", "known_error": "In our tests of r²SCAN on three strongly magnetic metals, the net moment's fall with pressure was within 12% of the measured one in two of them, but three times too small in YFe₂, and in 29 crystals whose d ln m/d ln V was 1 or more, another meta-GGA found no magnetic order in half, and typically differed by a factor of two in the rest."}, "notes": ["r²SCAN can give V, Cr or Mn moments that are too large, or that the real metal lacks, and may then make it far too soft. In one test, on ten metals in which a third or more of the atoms were of those elements and had at least 1 μB, three bulk moduli were 24 to 43% below the measured ones, and the rest within 18%.", "The remaining notes are on the crystal's structure and ground state.", "r²SCAN can give a metal moments that are too large, or that the real one lacks, and can choose the wrong order."], "structure": {"cell": {"a": 3.06, "b": 4.208, "c": 8.484}, "sites": [["V", "4i", 0, 0, 0.2386], ["Mn", "2b", 0, 0.5, 0.5], ["Al", "2d", 0.5, 0, 0.5]], "relaxed_in": "r²SCAN", "starting_structure": "a calculated one from the Alexandria database"}, "values": {"log_moment_slope_with_log_volume": 2.65, "hydrostatic_bulk_modulus_GPa": 95.1}, "ground_state": {"method": "r²SCAN", "program": "dft", "energy_above_hull_meV_per_atom": 53, "magnetic_order": "antiferromagnetic"}, "notes_on_the_results": {"notes": ["With 2% less and more volume (steps of 0.02 in ln V), and the shape and atoms relaxed, in the same magnetic order, the pressure changes by +1.96 and −1.84 GPa, which is a bulk modulus of 95.1 GPa. Each 1% of volume changes a by 0.43%, b by 0.27% and c by 0.30%.", "The integral of the spin density's size, which is 1.57 μB per atom, changes by −5.54% when squeezed and by +5.08% when stretched, so d ln m/d ln V is 2.65."]}, "run_times": {"this_property": ["r²SCAN relaxation in a fixed cell, 8 runs (8 atoms, 800 k-points, spin-polarised): from 7 s (1 step) to 30 s (3 steps) on 16 vCPUs, summing to 2.1 min."]}}